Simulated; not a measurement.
{"formula": "K3Ac2NpTe6", "space_group": "C2/m", "property": "Bader charges", "method": {"name": "r²SCAN+rVV10, with Bader's analysis of the density", "program": "our DFT code", "known_error": "In our tests on over 100 crystals, our DFT code's and VASP's mean charges of an element differed by 0.01 e in the median, and by about 0.3 e at most, in perchlorates, where our DFT code's match a calculation with all the electrons."}, "notes": ["Sites are numbered by element in the order of the structure's list, and are given only where an element's atoms differ by 0.05 e or more.", "A Bader charge is not an oxidation state: in a salt it's usually smaller, and in an alloy it also counts how the atoms share the space.", "Our own script averages the atoms' charges, and gives any maximum of the density on a bond between two like atoms of a non-metal or metalloid to those atoms.", "The values leave out spin–orbit coupling.", "The remaining notes are on the crystal's structure and ground state.", "A partly filled 5f shell has several states in r²SCAN, and a calculation can end in one that is up to 0.1 eV per atom above the lowest, with another gap and another ranking of the magnetic orders.", "The ground state's moments on neptunium are the spins alone, without the orbital moments that spin–orbit coupling brings. The real moments on neptunium, and their order, may be quite different, or they may vanish.", "With moments on an open 5f shell, the gap in r²SCAN+rVV10 was typically one to two thirds of HSE06's in our tests, both without spin–orbit coupling, which may narrow them.", "With spin–orbit coupling a gap in r²SCAN+rVV10 is usually too narrow, so it needn't be nearer the real one than the gap without.", "r²SCAN+rVV10 can choose the wrong magnetic order, or give one to a crystal that really has none."], "caution": "The crystal's structure or ground state is in some doubt; see the notes after the results.", "values": {"mean_charges_e": {"K": 0.8, "Ac": 1.91, "Np": 1.71, "Te": -1.32}, "charges_of_unlike_sites_e": {"Te1": -1.32, "Te2": -1.36, "Te3": -1.29}, "mean_basin_volumes_Å3": {"K": 22.8, "Ac": 27.5, "Np": 24.7, "Te": 54.3}}, "structure": {"cell": {"a": 21.216, "b": 4.748, "c": 9.775, "beta": 105.74}, "sites": [["K", "2a", 0, 0, 0], ["K", "4i", 0.332, 0, 0.6657], ["Ac", "4i", 0.3352, 0, 0.1698], ["Np", "2c", 0, 0, 0.5], ["Te", "4i", 0.1567, 0, 0.5891], ["Te", "4i", 0.1715, 0, 0.0724], ["Te", "4i", 0.4974, 0, 0.2768]], "relaxed_in": "r²SCAN+rVV10", "starting_structure": "a calculated one from the Alexandria database"}, "ground_state": {"method": "r²SCAN+rVV10", "program": "our DFT code", "energy_above_hull_meV_per_atom": 0, "magnetic_order": "antiferromagnetic"}, "notes_on_the_results": {"notes": ["The remaining notes are on the crystal's structure and ground state.", "The ground state's band edges weren't searched for again with spin–orbit coupling, so its gap with that may be too wide."]}, "run_times": {"this_property": ["Our DFT code, r²SCAN+rVV10 single point with Bader charges (24 atoms, 60 k-points, spin-polarised): 3.8 min on 16 vCPUs (Intel Xeon)."]}}